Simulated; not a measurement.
{"formula": "Ag2W2O7", "space_group": "P-1", "property": "point defect", "of": {"defect": "Ta on W's site", "site": ["W", "2i", 0.2254, 0.7906, 0.046]}, "method": {"name": "r²SCAN supercell at one k-point, searched from several starting structures in PBEsol, relaxed in VASP, given its energies by single points in our DFT code, corrected for its size, and set against HSE06's band edges", "program": "VASP 6.6.1 for the supercells' structures, with our DFT code for their energies, our DFT code for the band edges and the permittivity, and pydefect 0.10.1 for the correction", "known_error": "Twenty-four acceptors' levels were 0.26 eV from measured ones on average, and mostly too deep, and localised holes were up to 0.8 eV too deep; formation energies were 0.5 eV off for Schottky and Frenkel pairs, nearly all in halides, and a like calculation of neutral oxygen vacancies was 0.8 eV off. All those tests but the oxygen vacancies' had VASP's energies for the supercells, and not our DFT code's. The cells weren't relaxed again in our DFT code, which would usually change the energies only slightly. A capture's relaxation and emission peak are more sensitive to that."}, "notes": ["Where Ta has a partly filled d or f shell, its levels are less sure, since r²SCAN misplaces such a shell.", "Only the nearest neighbours are listed, so longer bonds may be left out. In such a compound of W, HSE06's gap may be too wide as well as too narrow, and the levels' depths err with it. The edges' error also passes into the formation energies of charged states, and of those with a shallow or localised carrier.", "Spin–orbit coupling is left out, though it is strong in the 5d shell of Ta, so any level or spin that involves that shell is less sure.", "The remaining notes are on the crystal's structure and ground state.", "r²SCAN puts Cu's and Ag's filled d levels too high, so such a compound's gap is typically 0.8 to 1.5 eV too narrow, and can close."], "caution": "Some of these results are doubtful; see the notes after them.", "values": {"host_band_gap_eV": 2.86, "stable_charges": [0, -1], "further_charges_may_be_stable": true, "transition_levels": [{"charges": "0/-1", "above_valence_band_eV": 0.67, "below_conduction_band_eV": 2.18, "kind": "hole localised at the defect"}], "formation_energy_with_fermi_level_at_valence_band_top_eV": {"+1": 2.1, "0": 1.32, "-1": 1.99}, "formation_energy_with_fermi_level_in_mid_gap_eV": 0.56, "growth_for_these_energies": {"chemical_potentials_from_elements_at_0_K_eV": {"Ta": -9.12, "W": -7.16}, "in_equilibrium_with": ["elemental Ag", "solid WO₃ from the Materials Project", "solid Ag₂Ta₄O₁₁ from the Materials Project"]}, "unpaired_electrons": {"0": 1, "-1": 0}, "capture_of_a_carrier": {"charge_before": 0, "captures": "electron", "zero_phonon_line_eV": 2.18, "relaxation_energy_eV": 0.47, "mean_phonon_energy_meV": 72, "huang_rhys_factor": null, "classical_barrier_to_nonradiative_capture_eV": 1.56, "emission_peak_if_radiative_eV": 1.71, "emission_width_at_300_K_eV": 0.46}}, "structure": {"cell": {"a": 6.014, "b": 7.084, "c": 7.605, "alpha": 72.55, "beta": 85.53, "gamma": 76.52}, "sites": [["Ag", "2i", 0.2212, 0.2132, 0.2452], ["Ag", "2i", 0.2237, 0.835, 0.539], ["W", "2i", 0.2321, 0.2465, 0.7239], ["W", "2i", 0.2254, 0.7906, 0.046], ["O", "2i", 0.0733, 0.7865, 0.2954], ["O", "2i", 0.1075, 0.1426, 1.0018], ["O", "2i", 0.1654, 0.5052, 0.6983], ["O", "2i", 0.2771, 0.5361, 0.0686], ["O", "2i", 0.2987, 0.9016, 0.8046], ["O", "2i", 0.3424, 0.2271, 0.5051], ["O", "2i", 0.482, 0.816, 0.1536]], "relaxed_in": "r²SCAN", "starting_structure": "a measured one from the Crystallography Open Database"}, "ground_state": {"method": "r²SCAN", "program": "our DFT code", "energy_above_hull_meV_per_atom": 0, "magnetic_order": "none"}, "notes_on_the_results": {"notes": ["Charges from +1 to −1 were calculated, in a supercell of 88 atoms whose images lie 10.1 Å apart. There, at one mean-value k-point, away from Γ, VASP relaxed ten defect structures with PBEsol, and then, with r²SCAN, the best at each charge that the defect held. A relaxation stops, often at its first step in the second functional, once it is predicted to gain under 4 meV more in the first or 8 meV in the second, and that gain is counted. One that runs out of steps may have up to 50 meV left. The size correction (after Kumagai and Oba) uses a static permittivity of 10 to 21 by axis. Of two sites it is on the one that is lowest at a charge of −1, by 0.04 eV in PBEsol. Its other charges were started only there, and on another site its levels may differ.", "Aligned by the mean electrostatic potential, HSE06's valence-band top lies 0.75 eV below r²SCAN's, and its conduction-band bottom 0.37 eV above r²SCAN's, whose gap is 1.74 eV with the supercell's settings. These values leave out spin–orbit coupling, which narrows the ground state's gap by 0.03 eV. Unless it is said below, a deep level stays put while those edges move, so its depth changes by that edge's shift.", "The formation energies and levels are from single points in our DFT code with r²SCAN, at the same k-point, on the structures that VASP relaxed: the perfect cell's and the defect's at charges of +1, 0 and −1, and also as the trapped hole distorts it. The elements' energies are our DFT code's too, as the chemical potentials are. The structures, the spins, the orbitals that decide which states count and the relaxation that follows a capture are VASP's. So are r²SCAN's own gap and band edges above, and the energy by which the perfect crystal traps a carrier, which therefore compares only roughly with the energies here.", "At the level (0/−1) the hole is localised on a single Ag (one with 3 O neighbours). Its energy is taken from the orbital that it empties, in the distorted cell with that orbital filled, since r²SCAN would spread it out, and moves with the valence-band top from r²SCAN to HSE06. It isn't known whether the defect can turn positive, since no starting structure put a second hole into the first one's distortion.", "At a charge of −1, it has 5 O at 1.76 to 2.11 Å, where W had 5 O at 1.71 to 2.04 Å. At a charge of 0 the defect has the localised hole. 54% of its orbital is on one Ag, with 9% on one O and 6% on another Ag nearby. The first Ag's 3 bonds to O, of 2.21 to 2.28 Å, shorten by between 0.06 and 0.15 Å.", "At a charge of +1 it or the atoms near it can rearrange, but the best such structure that was found misses being stable by 0.78 eV where it comes nearest: it has 6 O at 1.86 to 2.07 Å, where W had 5 O at 1.71 to 2.04 Å, and lies 0.4 Å off the site, and one O atom has moved 0.9 Å off its site, and two O have formed a bond of 1.51 Å.", "By these energies the crystal can't form from O₂ at 1000 K and 1 bar (−1.10 eV for O), so the growth that needs the least of that gas is taken, whether or not it is the best.", "At a charge of 0 the defect can capture an electron from the conduction-band bottom, which frees 2.18 eV. The atoms then move, by 2.8 amu^½ Å in mass-weighted distance, and give 0.47 eV to phonons, so the emission peaks at 1.71 eV. Of that relaxation, 0.17 eV is the correction for the cell's size, mostly for the ions' polarisation beyond it. The motion and its forces are only those within the cell. By the forces that set off that motion, the phonons' mean energy is 72 meV, and so the Huang–Rhys factor is 6.5. That makes the band 0.43 eV wide at half its height in the cold, and 0.46 eV at 300 K. The two states' parabolas cross 1.6 eV up, which is the classical barrier to capture without light. Any error in HSE06's gap passes into these energies. Stiff modes rule the phonons' mean energy, and far softer ones the atoms' motion, so that Huang–Rhys factor can't be trusted. This isn't the light of a transition within Ta's own d or f shells, which wasn't calculated. In our tests in GaN, this method's emission peaks were 0.15 to 0.9 eV too low.", "By this method a hole also traps itself in the perfect crystal, by perhaps 0.21 eV, so no more than the rest of its depth binds it to the defect.", "With the Fermi level less than 0.86 eV below the conduction-band bottom its energy is below zero, so it would form until it had pushed the Fermi level back.", "The remaining notes are on the crystal's structure and ground state.", "The crystal's relaxation moved far from the starting structure."]}, "run_times": {"this_property": ["Our DFT code, r²SCAN single point, 6 runs: from 13 s (22 atoms, 36 k-points) to 2.9 min (88 atoms, 1 k-point, spin-polarised) on 4 vCPUs (Intel Xeon), summing to 8.0 min.", "Our DFT code, HSE06 single point with band energies (22 atoms, 36 k-points, bands at 1 k-point): 2.8 min on 16 vCPUs (AMD EPYC).", "Our DFT code, r²SCAN single point with band energies (22 atoms, 72 k-points, bands at 4 k-points): 19 s on 4 vCPUs (AMD EPYC 9R45).", "Our DFT code, r²SCAN DFPT Γ-point phonons, permittivity and Born charges with their ground state (22 atoms, 60 k-points, further k-points of its own for the field's response): 10 s on one H100 GPU.", "pydefect, finite-size charge corrections, 20 runs: 2 to 5 s each on 4 vCPUs, summing to 62 s.", "Our DFT code, r²SCAN single point with band energies (22 atoms, 72 k-points, bands at 14 k-points): 66 s on 4 vCPUs (Intel Xeon).", "Its runs, timed or not, include those on the perfect crystal, and any on an element, but not those behind its hull of competing phases."]}}